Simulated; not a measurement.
{"formula": "Y4Ag2AuAl", "space_group": "R-3m", "property": "orbital make-up of the electronic states", "method": {"name": "r²SCAN, with Löwdin's projections of the states", "program": "our DFT code", "known_error": "In our tests on 61 crystals, our DFT code and VASP agreed within 0.05 eV on a centre and 1 point on a share nine times in ten, but another choice of orbitals often changes a share by 10 to 60% of itself, and typically moves a centre by 0.1 eV, or by 0.3 for an early metal's d and 0.7 for a metal's p."}, "notes": ["Our DFT code projects the states on free atoms' orbitals, made orthogonal by Löwdin's method, and our own script averages over energy, so counts and shares are approximate.", "A shell's centre is the mean energy of the middle 80% of its filled states, over all its element's atoms, and its marks are the means around their 10% and 90% points. Its count includes its share of the bonds, so a formally empty shell has one too.", "Energies are from the Fermi level, and states are counted down to −12 eV, or −17 for Y 4d and Al 3p. A shell may have gaps between its marks, so its centre is a mean and needn't be a level. Weight in a distant band can pull a mark far out, and the centre too.", "Densities of states are of both spins, and are converged to about 5%, except beside narrow peaks and in dips. Those at the Fermi level are averaged over about 0.1 eV, so beside a steep edge they take in its tail.", "The rest of the states lies in shells that aren't named, such as most elements' outer s, or in no orbital, as between the atoms. Most metals' empty p shells aren't projected on, so their neighbours' counts and shares take in part of that weight.", "The d shell of Y is wide enough to take in part of the neighbours' states, so its weight in the filled states and at the Fermi level can be too high.", "These states are calculated without spin–orbit coupling, which would split Au 5d."], "values": {"filled_shells": {"Y 4d": {"electrons_per_atom": 2.1, "centre_eV": -2.11, "lower_mark_eV": -5.4, "upper_mark_eV": -0.3}, "Ag 4d": {"electrons_per_atom": 9.7, "centre_eV": -5.23, "lower_mark_eV": -5.6, "upper_mark_eV": -4.7}, "Au 5d": {"electrons_per_atom": 9.5, "centre_eV": -5.11, "lower_mark_eV": -5.5, "upper_mark_eV": -4.5}, "Al 3p": {"electrons_per_atom": 2.6, "centre_eV": -1.83, "lower_mark_eV": -4.4, "upper_mark_eV": -0.5}}, "states_at_the_fermi_level_per_eV_per_atom": 0.66, "mean_states_per_eV_per_atom_in_ranges_from_the_fermi_level": {"−1.5 to 0 eV": 0.62, "−0.3 to 0 eV": 0.65, "0 to 0.3 eV": 0.68, "0 to 1.5 eV": 0.8}, "shares_at_the_fermi_level_percent": {"Y 4d": 65, "Al 3p": 9, "Ag 4d": 3, "Au 5d": 1, "the rest": 22}, "states_at_the_fermi_level_per_eV_per_atom_of_its_element": {"Y 4d": 0.85, "Ag 4d": 0.078, "Au 5d": 0.052, "Al 3p": 0.49}}, "structure": {"cell": {"a": 5.109, "c": 25.091}, "sites": [["Y", "6c", 0, 0, 0.1218], ["Y", "6c", 0, 0, 0.3726], ["Ag", "6c", 0, 0, 0.2429], ["Au", "3a", 0, 0, 0], ["Al", "3b", 0, 0, 0.5]], "relaxed_in": "r²SCAN", "starting_structure": "a calculated one from the Alexandria database"}, "ground_state": {"method": "r²SCAN", "program": "our DFT code", "energy_above_hull_meV_per_atom": 9, "magnetic_order": "none"}, "notes_on_the_results": {"notes": ["Within 1.5 eV of the Fermi level the density of states, per eV and atom and averaged over about 0.1 eV, is highest (1.24) at +1.45 eV. Within 1.5 eV of the Fermi level it is lowest (0.37) at +1.00 eV."]}, "run_times": {"this_property": ["Our DFT code, r²SCAN single point with density of states (8 atoms, 8×8×8 k-mesh, 15×15×15 k-mesh for the density of states): 15 s on 16 vCPUs (AMD EPYC)."]}}